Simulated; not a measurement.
{"material": "amorphous Si₀.₆La₀.₄O₁.₈ on InGaAs₂", "family": "amorphous insulators on silicon, germanium and other cubic channels", "design": {"channel": "InGaAs2", "host": "Si", "guest": "La", "share": 0.4, "nitrogen": 0}, "what": "one cell of amorphous Si₀.₆La₀.₄O₁.₈", "formula": "La16O72Si24", "method": "Quenched from the melt with the learned potential PET-MAD, which also gave the vibrations, and relaxed with its cell in r²SCAN (our DFT code). The gap with vibrations is from one snapshot, so its difference from the gap at rest is noisy. A gap is at Γ. It passes over one filled level for every 20 anions, and up to as many empty ones that are spread over fewer than ten atoms. The optical permittivity is from r²SCAN in VASP.", "check_against_measurements": {"summary": "This method failed its check, against internal photoemission from one group on 12 channels and photoemission from seven groups on silicon. Between channels, a change in the insulator's conduction edge over the channel's valence edge was 0.68 eV off (root mean square), where 0.5 was allowed and predicting no change gives 0.70. A change of insulator was 0.69 eV off for electrons, against 0.64, and 0.87 for holes, against 0.92. Without silica, both were about twice as far off as predicting no change. Against internal photoemission, the conduction edges of insulators other than silica lay 0.5 eV too low on silicon, on average, and 0.5 eV too high on germanium. Barriers for holes were 0.7 eV too high on average, and Al₂O₃'s and HfO₂'s on silicon 0.9 to 2.3 eV too high. Nine of the alloy channels weren't compared, SiGe among them. The channel's gap, which the barrier for electrons subtracts, is unchecked, as are the density, the permittivity and the bonds.", "properties": {}}, "caveats": ["By our own rule, a cell is partly crystallised if its cations' strongest Bragg peak is over half a perfect crystal's. Glassy ones have 0.15 to 0.4 of it, and some lie between.", "The hybrid's gaps of these glasses can miss those of real films by about 2 eV either way. Silica's is 9.9 eV against a measured 8.9 (Afanas'ev and Stesmans, 2000)."], "quench_ps": 14.4, "partly_crystallised": false, "density_g_cm3": 3.9, "optical_permittivity_zz": 2.882, "gap_ev": {"r2scan": 4.808, "hse06": 5.947, "dielectric_dependent_pbe0": 7.607, "dielectric_dependent_pbe0_with_vibrations": 7.479}, "cations": {"La": {"anions_around": 6.812, "median_bond_angstrom": 2.512}, "Si": {"anions_around": 4.0, "median_bond_angstrom": 1.629}}, "largest_force_left_ev_angstrom": 0.045, "structure_from_learned_potential": {"lattice_angstrom": [[11.961, 0.0, 0.0], [0.0, 11.961, 0.0], [0.0, 0.0, 11.961]], "sites_fractional": [["La", 0.1328, 0.0957, 0.2679], ["O", 0.906, 0.8343, 0.0532], ["Si", 0.1308, 0.5396, 0.0077], ["O", 0.4097, 0.9155, 0.47], ["Si", 0.8873, 0.038, 0.665], ["La", 0.5977, 0.7408, 0.2337], ["La", 0.9883, 0.3426, 0.5539], ["O", 0.0825, 0.4426, 0.4322], ["O", 0.3581, 0.6144, 0.4549], ["O", 0.5635, 0.1099, 0.7338], ["O", 0.6136, 0.2244, 0.5246], ["Si", 0.8546, 0.1313, 0.1848], ["Si", 0.5659, 0.1648, 0.8552], ["O", 0.8987, 0.7297, 0.7242], ["O", 0.5189, 0.4963, 0.5611], ["O", 0.058, 0.9511, 0.9544], ["O", 0.3494, 0.87, 0.0129], ["Si", 0.9862, 0.9432, 0.0678], ["O", 0.9107, 0.0121, 0.7966], ["La", 0.3254, 0.3376, 0.7531], ["O", 0.1647, 0.19, 0.0975], ["O", 0.4454, 0.095, 0.3572], ["La", 0.851, 0.9239, 0.3822], ["Si", 0.8037, 0.3785, 0.1625], ["O", 0.7523, 0.618, 0.6061], ["O", 0.4554, 0.6727, 0.9754], ["O", 0.6864, 0.167, 0.9202], ["O", 0.9073, 0.057, 0.0752], ["O", 0.3968, 0.4954, 0.8631], ["O", 0.5193, 0.2961, 0.8474], ["Si", 0.2157, 0.3025, 0.044], ["Si", 0.4085, 0.5679, 0.5796], ["O", 0.1302, 0.9758, 0.7675], ["O", 0.3066, 0.4906, 0.6226], ["O", 0.7616, 0.5807, 0.8304], ["Si", 0.9536, 0.7936, 0.6165], ["La", 0.2646, 0.3681, 0.4494], ["O", 0.0786, 0.9299, 0.1639], ["Si", 0.8293, 0.6102, 0.7186], ["O", 0.0842, 0.8035, 0.6079], ["O", 0.5719, 0.8461, 0.0331], ["O", 0.758, 0.0656, 0.4588], ["Si", 0.8328, 0.7871, 0.1592], ["La", 0.5837, 0.4557, 0.9314], ["O", 0.7512, 0.4059, 0.0365], ["O", 0.9271, 0.3979, 0.8777], ["La", 0.8665, 0.2242, 0.9294], ["Si", 0.2456, 0.9922, 0.7026], ["Si", 0.4126, 0.9585, 0.3426], ["Si", 0.3767, 0.7706, 0.7435], ["O", 0.4868, 0.0925, 0.9417], ["La", 0.2234, 0.7759, 0.165], ["O", 0.8171, 0.5498, 0.4124], ["O", 0.8835, 0.9157, 0.6038], ["Si", 0.351, 0.6088, 0.9143], ["Si", 0.4161, 0.5953, 0.3319], ["La", 0.9995, 0.5838, 0.3105], ["O", 0.4227, 0.6884, 0.647], ["Si", 0.0374, 0.0312, 0.8472], ["O", 0.7129, 0.7543, 0.416], ["O", 0.4677, 0.8287, 0.8259], ["O", 0.0451, 0.1591, 0.8766], ["O", 0.1119, 0.1988, 0.4653], ["O", 0.5075, 0.9124, 0.2594], ["O", 0.3238, 0.0808, 0.762], ["O", 0.934, 0.5176, 0.6992], ["O", 0.3468, 0.2569, 0.5788], ["O", 0.5489, 0.5756, 0.337], ["O", 0.0654, 0.9798, 0.4335], ["O", 0.4777, 0.2962, 0.2559], ["O", 0.256, 0.5924, 0.0108], ["O", 0.8994, 0.474, 0.1745], ["O", 0.7207, 0.3663, 0.2635], ["O", 0.916, 0.7576, 0.2605], ["Si", 0.0166, 0.4564, 0.7957], ["O", 0.2794, 0.2246, 0.311], ["O", 0.2144, 0.0317, 0.5754], ["Si", 0.7396, 0.1766, 0.5317], ["Si", 0.0954, 0.0772, 0.5217], ["O", 0.2968, 0.6943, 0.8234], ["O", 0.7248, 0.1152, 0.1963], ["O", 0.3973, 0.1138, 0.1482], ["O", 0.3181, 0.3525, 0.1166], ["O", 0.7481, 0.882, 0.2061], ["O", 0.1537, 0.7136, 0.3267], ["O", 0.2832, 0.9378, 0.2962], ["O", 0.1004, 0.3807, 0.725], ["O", 0.9329, 0.0963, 0.2864], ["O", 0.5083, 0.464, 0.1046], ["O", 0.391, 0.699, 0.2503], ["La", 0.2242, 0.818, 0.4719], ["Si", 0.4632, 0.8124, 0.9642], ["O", 0.7894, 0.1303, 0.6572], ["O", 0.0734, 0.5514, 0.8816], ["O", 0.8764, 0.2593, 0.136], ["O", 0.8134, 0.2889, 0.5037], ["La", 0.6524, 0.4168, 0.4326], ["O", 0.7602, 0.6813, 0.1156], ["La", 0.8722, 0.5696, 0.0008], ["La", 0.5869, 0.0284, 0.1067], ["Si", 0.7879, 0.6632, 0.4793], ["La", 0.4646, 0.1044, 0.5774], ["O", 0.2676, 0.2651, 0.9256], ["O", 0.91, 0.7298, 0.5016], ["O", 0.3618, 0.4772, 0.284], ["O", 0.128, 0.4072, 0.0346], ["La", 0.3008, 0.0707, 0.9701], ["O", 0.063, 0.6157, 0.0948], ["O", 0.3047, 0.8696, 0.6829], ["Si", 0.3983, 0.1836, 0.2629], ["Si", 0.4231, 0.4011, 0.1836], ["O", 0.9983, 0.1027, 0.6151]]}, "structure_after_r2scan": {"lattice_angstrom": [[11.903, 0.418, -0.411], [0.418, 11.74, -0.272], [-0.411, -0.272, 12.369]], "sites_fractional": [["La", 0.123, 0.0978, 0.2593], ["O", 0.8922, 0.8309, 0.0531], ["Si", 0.1173, 0.5404, 0.9969], ["O", 0.416, 0.926, 0.4706], ["Si", 0.8985, 0.0429, 0.65], ["La", 0.6013, 0.7268, 0.2386], ["La", 0.9663, 0.3777, 0.5294], ["O", 0.0848, 0.4539, 0.4249], ["O", 0.3718, 0.643, 0.4791], ["O", 0.5718, 0.0563, 0.7418], ["O", 0.6058, 0.2228, 0.5185], ["Si", 0.8484, 0.1324, 0.162], ["Si", 0.5667, 0.1385, 0.8472], ["O", 0.9417, 0.7409, 0.7074], ["O", 0.5237, 0.484, 0.547], ["O", 0.0287, 0.9132, 0.9311], ["O", 0.3478, 0.8898, 0.0258], ["Si", 0.9784, 0.9315, 0.0488], ["O", 0.9171, 0.0309, 0.7799], ["La", 0.3106, 0.3404, 0.7589], ["O", 0.1675, 0.1951, 0.0985], ["O", 0.4522, 0.0977, 0.3609], ["La", 0.8668, 0.9249, 0.3753], ["Si", 0.81, 0.3857, 0.1546], ["O", 0.7614, 0.664, 0.6048], ["O", 0.4271, 0.676, 0.0101], ["O", 0.6854, 0.1932, 0.8961], ["O", 0.9023, 0.055, 0.0559], ["O", 0.4172, 0.4824, 0.8836], ["O", 0.4879, 0.258, 0.8204], ["Si", 0.2091, 0.3129, 0.0598], ["Si", 0.4213, 0.5645, 0.5881], ["O", 0.133, 0.9522, 0.7648], ["O", 0.3195, 0.4913, 0.6207], ["O", 0.7954, 0.642, 0.8249], ["Si", 0.9801, 0.7906, 0.5974], ["La", 0.2628, 0.3625, 0.4615], ["O", 0.0836, 0.9295, 0.1382], ["Si", 0.8477, 0.6458, 0.7116], ["O", 0.1087, 0.7972, 0.5812], ["O", 0.5685, 0.8307, 0.0545], ["O", 0.7433, 0.0615, 0.4292], ["Si", 0.8288, 0.7926, 0.1572], ["La", 0.5512, 0.3554, 0.9858], ["O", 0.7488, 0.4059, 0.0298], ["O", 0.9142, 0.3915, 0.8529], ["La", 0.874, 0.2236, 0.9217], ["Si", 0.246, 0.9824, 0.7097], ["Si", 0.4166, 0.9615, 0.3464], ["Si", 0.385, 0.7557, 0.7589], ["O", 0.5097, 0.0931, 0.9542], ["La", 0.2308, 0.7751, 0.1599], ["O", 0.8239, 0.5259, 0.4433], ["O", 0.9055, 0.9177, 0.5865], ["Si", 0.3522, 0.5981, 0.9239], ["Si", 0.4172, 0.6141, 0.3577], ["La", 0.0199, 0.59, 0.2934], ["O", 0.4503, 0.6683, 0.677], ["Si", 0.0422, 0.0094, 0.8448], ["O", 0.7275, 0.7408, 0.3966], ["O", 0.4657, 0.8135, 0.8539], ["O", 0.0699, 0.1297, 0.8986], ["O", 0.1112, 0.2132, 0.4745], ["O", 0.512, 0.9061, 0.2709], ["O", 0.3114, 0.0769, 0.7789], ["O", 0.925, 0.5224, 0.6888], ["O", 0.3401, 0.2487, 0.5951], ["O", 0.5487, 0.5783, 0.3483], ["O", 0.0744, 0.9949, 0.425], ["O", 0.4531, 0.3111, 0.292], ["O", 0.2452, 0.5768, 0.9944], ["O", 0.9036, 0.4787, 0.1703], ["O", 0.7231, 0.3816, 0.2449], ["O", 0.9227, 0.7659, 0.2543], ["Si", 0.0026, 0.4537, 0.7862], ["O", 0.2679, 0.2162, 0.3172], ["O", 0.2134, 0.028, 0.5869], ["Si", 0.7337, 0.1699, 0.5117], ["Si", 0.0999, 0.0895, 0.5218], ["O", 0.3035, 0.68, 0.825], ["O", 0.7157, 0.1405, 0.1514], ["O", 0.4054, 0.1364, 0.1543], ["O", 0.2714, 0.38, 0.1625], ["O", 0.7448, 0.8926, 0.2072], ["O", 0.1607, 0.7219, 0.3118], ["O", 0.2863, 0.9506, 0.2922], ["O", 0.0946, 0.3784, 0.7206], ["O", 0.92, 0.085, 0.2661], ["O", 0.4735, 0.4526, 0.1322], ["O", 0.3897, 0.7196, 0.2802], ["La", 0.238, 0.8278, 0.4606], ["Si", 0.4546, 0.8085, 0.985], ["O", 0.7844, 0.1212, 0.6309], ["O", 0.0501, 0.552, 0.8765], ["O", 0.8862, 0.2599, 0.1315], ["O", 0.8071, 0.277, 0.4856], ["La", 0.6461, 0.4058, 0.4158], ["O", 0.7598, 0.6827, 0.12], ["La", 0.8531, 0.5726, 0.9881], ["La", 0.5816, 0.0166, 0.129], ["Si", 0.7998, 0.6595, 0.4794], ["La", 0.4755, 0.1014, 0.5853], ["O", 0.2933, 0.2877, 0.9622], ["O", 0.9262, 0.7179, 0.4903], ["O", 0.3461, 0.5042, 0.3134], ["O", 0.108, 0.4063, 0.02], ["La", 0.303, 0.0843, 0.972], ["O", 0.0589, 0.623, 0.086], ["O", 0.3188, 0.8591, 0.6898], ["Si", 0.3918, 0.1881, 0.275], ["Si", 0.3913, 0.4154, 0.2162], ["O", 0.0008, 0.1103, 0.6075]]}, "run_times": ["r²SCAN and HSE06 on the channel's crystal in our DFT code (8 atoms): 279 s on 16 vCPUs (AMD EPYC).", "melt, quench and vibrations of the glass with PET-MAD, 6 runs (112 atoms): 1,949 to 2,708 s each on 4 vCPUs (AMD EPYC).", "r²SCAN relaxation of the glass in our DFT code, 6 runs (112 atoms): 209 to 543 s each on 16 vCPUs (AMD EPYC).", "levels of the glass in our DFT code, once with HSE06 and twice with dielectric-dependent PBE0, 6 runs (112 atoms): 307 to 638 s each on 16 vCPUs (AMD EPYC).", "melt and quench of the insulator on the channel with PET-MAD, 10 runs (240 atoms): 573 to 1,141 s each on 16 vCPUs (AMD EPYC, Intel Xeon).", "r²SCAN relaxation of the stack in our DFT code, 10 runs (240 atoms): 208 to 1,021 s each on 16 vCPUs (AMD EPYC, Intel Xeon)."]}